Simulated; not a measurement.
{"formula": "C7H12AlBCl6N2", "space_group": "P2_1", "property": "effective masses", "method": {"name": "r²SCAN+rVV10 without spin–orbit coupling or phonons, as the bare bands' conductivity masses, averaged over each edge's carriers at 300 K", "program": "The DFT code and BoltzTraP2 26.3.1"}, "notes": ["A carrier's mass is the harmonic mean over directions.", "The distance to the next band is the least at one k-point, among the states within 0.1 eV of the edge.", "A density-of-states mass gives the effective density of states at 300 K, and can lie under the conductivity mass where a band isn't parabolic.", "Values are capped at 50 mₑ. A heavier mass is only rough, and the interpolation's noise can make it far too light.", "Coordinates of k are in the reciprocal axes of the conventional cell.", "The remaining notes are on the crystal's structure and ground state.", "In a crystal of molecules, the gap in r²SCAN+rVV10 was typically 35 to 45% narrower than by G₀W₀ in our tests."], "structure": {"cell": {"a": 8.252, "b": 10.398, "c": 8.865, "beta": 94.61}, "sites": [["N", "2a", 0.0807, 0, 0.2503], ["N", "2a", 0.2461, 0.9935, 0.0724], ["H", "2a", 0.0159, 0.5173, 0.5419], ["H", "2a", 0.0983, 0.6253, 0.6817], ["H", "2a", 0.1178, 0.8123, 0.4748], ["H", "2a", 0.1551, 0.4598, 0.6897], ["H", "2a", 0.2415, 0.9418, 0.5452], ["H", "2a", 0.2376, -0.0067, 0.8354], ["H", "2a", 0.331, 0.8055, 0.4674], ["H", "2a", 0.3642, 0.1133, 0.9264], ["H", "2a", 0.4261, 0.9495, 0.93], ["H", "2a", 0.4254, 0.4358, 0.7973], ["H", "2a", 0.4967, 0.7979, 0.2874], ["H", "2a", 0.4913, 0.8091, 0.0883], ["Al", "2a", 0.2795, 0.3408, 0.3458], ["B", "2a", 0.0215, 0.6188, 0.9977], ["C", "2a", 0.0567, 0.5274, 0.6609], ["C", "2a", 0.0996, 0.0401, 0.1068], ["C", "2a", 0.2118, 0.9289, 0.3046], ["C", "2a", 0.2259, 0.869, 0.4563], ["C", "2a", 0.3169, 0.9248, 0.1914], ["C", "2a", 0.3232, 0.0141, 0.9319], ["C", "2a", 0.4782, 0.8633, 0.1919], ["Cl", "2a", 0.0443, 0.2095, 0.8534], ["Cl", "2a", 0.0473, 0.3646, 0.2178], ["Cl", "2a", 0.2301, 0.618, 0.9738], ["Cl", "2a", 0.2354, 0.2203, 0.5345], ["Cl", "2a", 0.3742, 0.5233, 0.4191], ["Cl", "2a", 0.4487, 0.2449, 0.2128]], "relaxed_in": "r²SCAN+rVV10", "starting_structure": "a measured one from the Crystallography Open Database"}, "values": {"electron_mass_mₑ": 37, "electron_masses_by_direction_mₑ": {"along b": 20, "along a": 39, "normal to the ab plane": "over 50"}, "electron_density_of_states_mass_mₑ": 16, "effective_density_of_conduction_states_at_300_K_per_cm3": 1.6e+21, "conduction_bottom_at": "zone-boundary point k = (0.5, 0, 0)", "distance_to_the_next_conduction_band_eV": 0.0, "hole_mass_mₑ": 46, "hole_masses_by_direction_mₑ": {"at 2° from a": 25, "along b": "over 50", "at 2° from the normal to the ab plane": "over 50"}, "hole_density_of_states_mass_mₑ": 19, "effective_density_of_valence_states_at_300_K_per_cm3": 2e+21, "valence_top_at": "zone-boundary point k = (0.5, 0, −0.5)", "distance_to_the_next_valence_band_eV": 0.0}, "ground_state": {"method": "r²SCAN+rVV10", "program": "dft", "energy_above_hull_meV_per_atom": 128, "magnetic_order": "none"}, "notes_on_the_results": {"notes": ["The conduction band comes within 0.02 eV of its bottom at the zone-boundary point k = (0.5, 0, −0.5) too.", "Electrons, whose edge lies at the zone-boundary point k = (0.5, 0, 0): 20.0 mₑ along b, 39.4 along a and 160 normal to the ab plane, with a harmonic mean of 36.9. Their band comes within 0.02 eV of that edge at the zone-boundary point k = (0.5, 0, −0.5), where the gap counts as direct. Their density-of-states mass, with all bands and valleys, is 16.2 mₑ. At the edge's own wavevector, the next band lies 0.08 eV higher. Among the states within 0.1 eV of the edge, that vertical distance falls to zero.", "Holes, whose edge lies at the zone-boundary point k = (0.5, 0, −0.5): 24.9 mₑ at 2° from a, 58 along b and 120 at 2° from the normal to the ab plane, with a harmonic mean of 45.8. Their density-of-states mass, with all bands and valleys, is 18.6 mₑ. At the edge's own wavevector, the next band lies 0.02 eV lower. Among the states within 0.1 eV of the edge, that vertical distance falls to zero."], "on_the_method": {"known_error": "We have no test on crystals of molecules or on bands as narrow as its electrons' and holes', whose masses depend strongly on the functional, and whose real carriers often hop as small polarons."}}, "run_times": {"this_property": ["r²SCAN+rVV10 single point with band energies, 5 runs (58 atoms, 16 k-points): from 12 s (bands at 1 k-point) to 3.0 min (bands at 320 k-points) on 16 vCPUs (Intel Xeon), summing to 7.3 min.", "BoltzTraP2, band interpolation and Boltzmann transport (58 atoms, 4 bands, 101 irreducible k-points): 2 s on 4 vCPUs (AMD EPYC).", "Together these used 1.9 vCPU-hours."]}}